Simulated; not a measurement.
{"material": "amorphous Si₄₇Zn₃₆Al₁₇ oxide", "family": "silicate glasses and oxynitrides", "design": {"base": "Si", "second": "Zn", "second_percent": 36, "third": "Al", "third_percent": 17, "fourth": null, "fourth_percent": 0, "nitrogen": 0}, "nominal_atomic_percent": {"Al": 6.65, "O": 60.86, "Si": 18.4, "Zn": 14.09}, "method": "One cell of this glass, which learned potentials quenched from the melt and DFT then relaxed. One cell's values scatter about the glass's. Springs kept the hot anions from pairing. So fast a quench leaves more disorder than a real glass has, and the composition may really crystallise or unmix. VASP then calculated the cells in r²SCAN+rVV10 at one k-point, without spin. A cell counts as relaxed if no force is over 0.15 eV/Å. A learned potential proposes how the ions follow a strain or a field, and directions in which it slides are pinned. That can leave one cell's modulus a fifth too high. The moduli are Voigt's averages, an upper bound. Neighbours are counted within 1.32 times the cation's usual distance to its three nearest anions, and their means are over the cations. The mean bond length averages each kind of bond's median. The formation energy is from the elements' crystals and molecules, whose runs had their own cutoff and k-meshes, with no correction. The electrons' responses are plain r²SCAN's. The spectrum is of independent electrons on a finer mesh, with the empty bands raised by HSE06's shift. Tauc's line is fitted where α is 30,000 to 200,000 per cm, and no gap is given where it ends well below the cells' lowest transitions. The index is at 633 nm, from ε∞ in a finite field, with that spectrum's dispersion.", "check_against_measurements": {"summary": "Against measurements on dense films and bulk glasses of oxides and oxynitrides, this method's mean error, and its root-mean-square error in a change, were: density 1% low and 5% (45 cases); Young's modulus 18% low and 21% (29 cases); index 1% high and 3% (34 cases); dielectric constant κ 3% low and 37% (76 cases); Tauc gap 13% low and 23% (31 cases, and 1 with no value). Over amorphous materials of all sorts, they were 1% high and 2% for 50 bond lengths, and 1% high and 13% for 53 coordination numbers. No formation energy or thermal conductivity was compared.", "properties": {"density": {"bar": "met", "least_change_taken_as_resolved": "12%"}, "Young's modulus": {"bar": "missed, with an error in a change of 21% (23% among films), against a bar of 11% and 64% for predicting no change", "least_change_taken_as_resolved": "26%"}, "refractive index": {"bar": "missed, with an error in a change of 4.1% among films, against a bar of 3.5% and 19% for predicting no change", "least_change_taken_as_resolved": "7%"}, "dielectric constant κ": {"bar": "missed, with an error in a change of 37% (45% among films), against a bar of 15% and 90% for predicting no change", "least_change_taken_as_resolved": "45%"}, "Tauc gap": {"bar": "missed, with an error in a change of 23%, against a bar of 9% and 39% for predicting no change", "least_change_taken_as_resolved": "26%"}, "mean bond length": {"bar": "missed, with an error in a change of 2.7% among films, against a bar of 2% and 22% for predicting no change", "least_change_taken_as_resolved": "4%"}, "mean coordination number": {"bar": "missed, with an error in a change of 13% (15% among films), against a bar of 10% and 69% for predicting no change", "least_change_taken_as_resolved": "17%"}}}, "atoms_in_the_cell": {"Al": 6, "O": 59, "Si": 18, "Zn": 14}, "density_g_per_cm3": 3.514, "youngs_modulus_gpa": 98.62, "mean_coordination": 4.237, "mean_bond_length_angstrom": 1.798, "formation_energy_ev_per_atom": -2.597, "static_dielectric_constant": 7.354, "refractive_index": 1.658, "tauc_gap_ev": 4.816, "bulk_modulus_gpa": 68.156, "shear_modulus_gpa": 39.171, "electronic_dielectric_constant": 2.706, "hse06_gap_between_levels_at_gamma_ev": 4.864, "failures": [], "structure_from_the_learned_potential": {"cubic_cell_side_angstrom": 10.629, "positions_angstrom": {"Al": [[7.072, 0.18, 5.479], [10.617, 5.73, 7.663], [5.492, 9.192, 3.395], [3.951, 2.229, 10.076], [6.543, 10.243, 0.993], [3.136, 9.716, 8.81]], "O": [[1.259, 0.773, 1.738], [2.166, 5.927, 0.377], [8.929, 5.581, 8.175], [0.544, 6.812, 8.976], [0.414, 4.095, 8.129], [3.146, 1.208, 3.696], [4.506, 6.673, 1.188], [2.924, 9.258, 5.513], [2.878, 5.908, 8.481], [8.035, 9.31, 5.766], [9.825, 9.872, 1.873], [4.465, 3.961, 7.669], [2.853, 8.188, 9.689], [3.513, 4.505, 2.337], [7.095, 0.233, 7.328], [2.286, 2.672, 6.955], [0.146, 5.251, 3.7], [7.116, 6.071, 5.792], [0.735, 3.215, 2.266], [4.554, 9.227, 7.838], [8.948, 3.376, 3.513], [7.541, 8.22, 8.208], [8.336, 2.772, 9.741], [10.541, 10.325, 10.057], [5.085, 0.08, 2.154], [1.632, 10.054, 8.049], [0.185, 1.584, 8.255], [3.756, 8.692, 3.133], [6.033, 7.703, 4.25], [9.689, 7.596, 4.02], [5.718, 2.317, 9.776], [6.993, 3.833, 1.181], [4.415, 6.351, 5.887], [3.674, 3.697, 5.004], [2.194, 2.711, 9.612], [4.197, 4.481, 10.267], [10.571, 1.794, 4.917], [4.64, 1.664, 6.498], [1.643, 8.747, 1.28], [5.607, 10.332, 4.739], [6.981, 9.07, 2.312], [9.414, 7.996, 0.4], [1.745, 7.241, 4.178], [8.732, 3.251, 6.278], [5.43, 8.992, 0.187], [5.595, 5.067, 3.889], [7.848, 1.448, 4.575], [0.181, 6.36, 6.097], [7.578, 6.302, 2.377], [9.452, 4.802, 1.356], [9.603, 9.893, 7.726], [3.587, 2.041, 1.145], [5.502, 6.258, 8.614], [1.212, 9.738, 3.643], [3.872, 0.605, 9.339], [7.907, 10.065, 10.464], [5.201, 2.614, 3.117], [7.088, 1.387, 1.19], [7.446, 6.064, 10.508]], "Si": [[4.204, 1.391, 2.488], [0.209, 10.595, 8.486], [0.278, 6.628, 4.527], [4.435, 4.016, 3.601], [3.603, 5.381, 0.958], [2.406, 8.71, 4.069], [10.17, 4.181, 2.684], [2.027, 6.787, 9.598], [8.086, 9.509, 7.401], [7.879, 5.234, 1.196], [7.075, 2.572, 0.035], [9.366, 9.616, 0.286], [5.717, 6.286, 4.968], [0.864, 9.887, 2.038], [9.142, 2.469, 4.97], [1.295, 2.767, 8.22], [3.788, 3.046, 6.493], [4.308, 5.189, 8.717]], "Zn": [[7.24, 2.385, 2.872], [8.946, 3.409, 8.113], [1.195, 1.608, 3.566], [5.413, 0.743, 8.141], [8.018, 7.561, 4.923], [3.838, 0.328, 5.329], [4.015, 8.017, 6.494], [7.183, 6.11, 7.681], [6.321, 7.345, 1.145], [3.533, 8.461, 1.074], [8.798, 7.947, 2.325], [9.038, 6.847, 9.632], [1.441, 2.354, 0.745], [5.734, 8.229, 9.084]]}}, "structure_relaxed_by_dft": {"cubic_cell_side_angstrom": 10.608, "positions_angstrom": {"Al": [[7.058, 0.18, 5.477], [10.585, 5.723, 7.65], [5.482, 9.182, 3.391], [3.95, 2.248, 10.055], [6.519, 10.225, 0.988], [3.15, 9.712, 8.79]], "O": [[1.295, 0.738, 1.713], [2.146, 5.92, 0.378], [8.901, 5.564, 8.162], [0.525, 6.82, 8.956], [0.424, 4.099, 8.11], [3.134, 1.197, 3.695], [4.495, 6.657, 1.18], [2.918, 9.234, 5.519], [2.863, 5.913, 8.469], [8.017, 9.287, 5.752], [9.796, 9.875, 1.872], [4.447, 3.951, 7.662], [2.836, 8.194, 9.676], [3.484, 4.497, 2.338], [7.093, 0.232, 7.323], [2.283, 2.648, 6.93], [0.162, 5.231, 3.682], [7.107, 6.047, 5.768], [0.724, 3.182, 2.243], [4.562, 9.215, 7.819], [8.933, 3.375, 3.503], [7.535, 8.188, 8.195], [8.348, 2.774, 9.745], [10.524, 10.312, 10.032], [5.077, 0.076, 2.154], [1.645, 10.044, 8.025], [0.175, 1.585, 8.229], [3.749, 8.684, 3.13], [6.017, 7.695, 4.244], [9.684, 7.581, 3.995], [5.721, 2.326, 9.745], [6.972, 3.83, 1.183], [4.402, 6.32, 5.874], [3.666, 3.688, 4.994], [2.196, 2.707, 9.584], [4.175, 4.462, 10.249], [10.551, 1.782, 4.906], [4.653, 1.661, 6.49], [1.611, 8.677, 1.301], [5.598, 10.315, 4.734], [6.967, 9.048, 2.301], [9.399, 7.992, 0.396], [1.756, 7.215, 4.17], [8.732, 3.265, 6.271], [5.404, 8.987, 0.183], [5.586, 5.057, 3.863], [7.829, 1.455, 4.578], [0.164, 6.352, 6.083], [7.572, 6.285, 2.396], [9.435, 4.791, 1.337], [9.602, 9.854, 7.701], [3.584, 2.046, 1.141], [5.487, 6.247, 8.604], [1.201, 9.716, 3.648], [3.872, 0.619, 9.33], [7.882, 10.053, 10.433], [5.188, 2.607, 3.111], [7.07, 1.38, 1.19], [7.419, 6.072, 10.5]], "Si": [[4.189, 1.384, 2.484], [0.218, 10.576, 8.459], [0.286, 6.607, 4.511], [4.419, 4.008, 3.591], [3.582, 5.369, 0.958], [2.403, 8.691, 4.071], [10.154, 4.168, 2.663], [2.008, 6.794, 9.586], [8.079, 9.483, 7.39], [7.861, 5.229, 1.201], [7.071, 2.571, 0.04], [9.345, 9.613, 0.283], [5.703, 6.27, 4.947], [0.855, 9.85, 2.041], [9.127, 2.473, 4.961], [1.294, 2.764, 8.197], [3.786, 3.035, 6.479], [4.289, 5.183, 8.704]], "Zn": [[7.215, 2.389, 2.875], [8.935, 3.401, 8.108], [1.193, 1.587, 3.553], [5.43, 0.771, 8.146], [8.017, 7.536, 4.91], [3.826, 0.322, 5.338], [4.015, 7.989, 6.494], [7.157, 6.083, 7.655], [6.3, 7.338, 1.163], [3.516, 8.454, 1.074], [8.786, 7.929, 2.312], [9.004, 6.846, 9.605], [1.458, 2.328, 0.732], [5.726, 8.208, 9.073]]}}, "run_times": ["melt and quench on the learned potential PET-MAD-S 1.6 (with VASP's single points, to correct its pressure), 6 runs (97 to 102 atoms): 5,418 to 8,929 s each on 4 vCPUs (AMD EPYC).", "r²SCAN+rVV10 relaxation in VASP, 6 runs (97 to 102 atoms): 544 to 1,379 s each on 16 vCPUs (AMD EPYC, Intel Xeon).", "r²SCAN response to a field in VASP, 4 runs (97 to 102 atoms): 633 to 2,014 s each on 16 vCPUs (AMD EPYC, Intel Xeon).", "r²SCAN response to a field in VASP (again, by damped steps, as the Born charges had missed their sum rule), 2 runs (97 to 100 atoms): 1,464 to 4,736 s each on 16 vCPUs (AMD EPYC, Intel Xeon).", "r²SCAN+rVV10 force constants in VASP, 4 runs (97 to 102 atoms): 878 to 1,691 s each on 16 vCPUs (AMD EPYC, Intel Xeon).", "r²SCAN+rVV10 elastic constants in VASP, 6 runs (97 to 102 atoms): 1,667 to 2,229 s each on 16 vCPUs (AMD EPYC, Intel Xeon).", "HSE06 levels in VASP, 4 runs (97 to 102 atoms): 166 to 199 s each on 16 vCPUs (AMD EPYC, Intel Xeon).", "r²SCAN optical spectrum in VASP, 4 runs (97 to 102 atoms): 591 to 768 s each on 16 vCPUs (AMD EPYC, Intel Xeon)."]}